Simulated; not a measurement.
{"formula": "NaNiCo3O8", "space_group": "C2/m", "property": "orbital make-up of the electronic states", "method": {"name": "r²SCAN+U (U = 2.4 eV on Ni and 2.3 eV on Co), with Löwdin's projections of the states", "program": "our DFT code", "known_error": "In our tests on eleven compounds of Cr to Ni, VASP's U, which acts on other orbitals than our DFT code's, gave the d states 1 to 9 points more of the valence edge, in one made the lowest empty state another band's, and moved the d states' centre up by up to 0.4 eV and the anion's p down by up to 0.6 in the five where those were compared, while another choice of orbitals often changes a share by 10 to 60% of itself."}, "notes": ["Our DFT code projects the states on free atoms' orbitals, made orthogonal by Löwdin's method, and our own script averages over energy, so counts and shares are approximate.", "A shell's centre is the mean energy of the middle 80% of its filled states, over all its element's atoms, and its marks are the means around their 10% and 90% points. Its count includes its share of the bonds, so a formally empty shell has one too.", "What a shell has below the lowest energy that is counted, as in the 2s bands of N, O and F, is left out, so its count can be short.", "Energies are from the valence-band top, and states are counted down to −12 eV. A shell may have gaps between its marks, so its centre is a mean and needn't be a level. Weight in a distant band can pull a mark far out, and the centre too.", "The U lowers the filled states of the shell that it acts on and raises the empty ones, so these figures depend on its size.", "The shares of the highest filled and the lowest empty state are means over any states that are degenerate with them. Those within 0.3 eV can differ, since a flatter band nearby can outweigh that state.", "The rest of the states lies in shells that aren't named, such as most elements' outer s, or in no orbital, as between the atoms. Most metals' empty p shells aren't projected on, so their neighbours' counts and shares take in part of that weight.", "The remaining notes are on the crystal's structure and ground state.", "In our tests on oxides, the gap in r²SCAN with a U missed measured ones by 0.5 eV on average, and was about as often too wide as too narrow.", "r²SCAN+U can choose the wrong magnetic order, or give one to a crystal that really has none."], "caution": "The crystal's structure or ground state is in some doubt; see the notes after the results.", "structure": {"cell": {"a": 9.675, "b": 5.59, "c": 6.435, "beta": 119.07}, "sites": [["Na", "2a", 0, 0, 0], ["Ni", "2c", 0, 0, 0.5], ["Co", "2d", 0, 0.5, 0.5], ["Co", "4f", 0.25, 0.25, 0.5], ["O", "4i", 0.2202, 0, 0.6689], ["O", "4i", 0.2758, 0, 0.3306], ["O", "8j", 0.0293, 0.2454, 0.3296]], "relaxed_in": "r²SCAN+U (U = 2.4 eV on Ni and 2.3 eV on Co)", "starting_structure": "a calculated one, made by putting other elements into a structure from the Materials Project or the Crystallography Open Database and relaxing it with the learned potential PET-OMat"}, "values": {"filled_shells": {"Ni 3d": {"electrons_per_atom": 8.0, "centre_eV": -3.6, "lower_mark_eV": -5.8, "upper_mark_eV": -1.3}, "Co 3d": {"electrons_per_atom": 7.0, "centre_eV": -2.9, "lower_mark_eV": -5.8, "upper_mark_eV": -0.4}, "O 2p": {"electrons_per_atom": 4.9, "centre_eV": -2.96, "lower_mark_eV": -5.7, "upper_mark_eV": -0.6}}, "shares_within_0.3_eV_of_the_valence_band_top_percent": {"Co 3d": 52, "O 2p": 46, "Ni 3d": 1, "the rest": 1}, "shares_within_0.3_eV_of_the_conduction_band_bottom_percent": {"Co 3d": 60, "O 2p": 23, "Ni 3d": 14, "the rest": 3}, "shares_of_the_highest_filled_state_percent": {"Co 3d": 54, "O 2p": 45, "the rest": 1}, "shares_of_the_lowest_empty_state_percent": {"Ni 3d": 35, "Co 3d": 32, "O 2p": 29, "the rest": 4}}, "ground_state": {"method": "r²SCAN+U", "program": "our DFT code", "energy_above_hull_meV_per_atom": 51, "magnetic_order": "antiferromagnetic"}, "notes_on_the_results": {"notes": ["The remaining notes are on the crystal's structure and ground state.", "The electrons with a U may settle in several states, and this is the lowest that a search found in this cell."]}, "run_times": {"this_property": ["Our DFT code, r²SCAN+U single point with density of states (13 atoms, 180 k-points, 1,440-point k-mesh for the density of states, spin-polarised): 2.0 min on 16 vCPUs (Intel Xeon)."]}}